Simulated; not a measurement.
{"formula": "LaMgAg2Al", "space_group": "I-4m2", "property": "plasma frequency and Fermi velocity", "method": {"name": "r²SCAN", "program": "The DFT code and BoltzTraP2 26.3.1", "known_error": "In our tests on 28 metals, its plasma frequencies missed the measured ones by 13% in the median and were mostly too high, most of all in the magnets Fe and FeSn, at 1.7 and 2.6 times the measured."}, "notes": ["BoltzTraP2 interpolated the bands from 180 irreducible k-points. The sums over the Fermi surface are at 300 K, without spin–orbit coupling. The plasma frequency is Drude's, unscreened. All electrons are taken to have one mean free path λ, which isn't calculated. Correlations that make electrons heavier are left out."], "structure": {"cell": {"a": 4.369, "c": 11.874}, "sites": [["La", "2a", 0, 0, 0], ["Mg", "2c", 0, 0.5, 0.25], ["Ag", "4e", 0, 0, 0.384], ["Al", "2d", 0, 0.5, 0.75]], "relaxed_in": "r²SCAN", "starting_structure": "a calculated one from the Alexandria database"}, "values": {"plasma_frequency_eV": 4.93, "rms_fermi_velocity_1e5_m_per_s": 5.0, "resistivity_times_mean_free_path_1e-16_ohm_m2": 11.1, "lowest_plasma_frequency_eV": 4.04, "highest_plasma_frequency_eV": 5.32, "resistivity_times_mean_free_path_along_best_axis_1e-16_ohm_m2": 9.3, "resistivity_times_mean_free_path_along_worst_axis_1e-16_ohm_m2": 18.2}, "ground_state": {"method": "r²SCAN", "program": "dft", "energy_above_hull_meV_per_atom": 77, "magnetic_order": "none"}, "notes_on_the_results": {"notes": ["The plasma frequency is 5.32 eV in the ab plane and 4.04 along c, with a root mean square of 4.93. On their own k-mesh, these sums have 0.84 states per eV and atom at the Fermi level.", "The resistivity times λ is 9.30 × 10⁻¹⁶ Ω m² in the ab plane and 18.2 along c, with a harmonic mean of 11.1."]}, "run_times": {"this_property": ["r²SCAN single point with band energies, 3 runs (5 atoms, 400 k-points): from 15 s (bands at 87 k-points) to 25 s (bands at 320 k-points) on 4 vCPUs (AMD EPYC), summing to 62 s.", "BoltzTraP2, band interpolation and Boltzmann transport, 2 runs (5 atoms, 5 bands): 7 s (87 irreducible k-points) and 7 s (180 irreducible k-points) on 4 vCPUs (Intel Xeon).", "Together these used 5.1 vCPU-minutes."]}}